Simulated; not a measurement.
{"formula": "La2Ni8P", "space_group": "Amm2", "property": "orbital make-up of the electronic states", "method": {"name": "r²SCAN, with Löwdin's projections of the states", "program": "our DFT code", "known_error": "In our tests on 61 crystals, our DFT code and VASP agreed within 0.05 eV on a centre and 1 point on a share nine times in ten, but another choice of orbitals often changes a share by 10 to 60% of itself, and typically moves a centre by 0.1 eV, or by 0.3 for an early metal's d and 0.7 for a metal's p."}, "notes": ["Our DFT code projects the states on free atoms' orbitals, made orthogonal by Löwdin's method, and our own script averages over energy, so counts and shares are approximate.", "A shell's centre is the mean energy of the middle 80% of its filled states, over all its element's atoms, and its marks are the means around their 10% and 90% points. Its count includes its share of the bonds, so a formally empty shell has one too.", "Energies are from the Fermi level, and states are counted down to −12 eV, or −17 for La 5d and P 3p. A shell may have gaps between its marks, so its centre is a mean and needn't be a level. Weight in a distant band can pull a mark far out, and the centre too.", "Densities of states are of both spins, and are converged to about 5%, except beside narrow peaks and in dips. Those at the Fermi level are averaged over about 0.1 eV, so beside a steep edge they take in its tail.", "The rest of the states lies in shells that aren't named, such as most elements' outer s, or in no orbital, as between the atoms. Most metals' empty p shells aren't projected on, so their neighbours' counts and shares take in part of that weight.", "The d shell of La is wide enough to take in part of the neighbours' states, so its weight in the filled states and at the Fermi level can be too high.", "The f shell of La is empty in the free atom, so its count is mixed in from other states, and its weight in the filled states and at the Fermi level depends much on the projection."], "caution": "The crystal's structure or ground state is in some doubt; see the notes after the results.", "values": {"filled_shells": {"La 5d": {"electrons_per_atom": 2.5, "centre_eV": -2.89, "lower_mark_eV": -5.9, "upper_mark_eV": -0.8}, "La 4f": {"electrons_per_atom": 0.3, "centre_eV": -1.85, "lower_mark_eV": -3.8, "upper_mark_eV": -0.5}, "Ni 3d": {"electrons_per_atom": 8.9, "centre_eV": -1.9, "lower_mark_eV": -3.4, "upper_mark_eV": -0.7}, "P 3p": {"electrons_per_atom": 3.8, "centre_eV": -4.82, "lower_mark_eV": -6.3, "upper_mark_eV": -1.6}}, "states_at_the_fermi_level_per_eV_per_atom": 0.64, "mean_states_per_eV_per_atom_in_ranges_from_the_fermi_level": {"−1.5 to 0 eV": 1.86, "−0.3 to 0 eV": 0.78, "0 to 0.3 eV": 0.59, "0 to 1.5 eV": 0.55}, "shares_at_the_fermi_level_percent": {"Ni 3d": 72, "La 5d": 10, "P 3p": 4, "La 4f": 1, "the rest": 13}, "states_at_the_fermi_level_per_eV_per_atom_of_its_element": {"La 5d": 0.34, "La 4f": 0.045, "Ni 3d": 0.64, "P 3p": 0.3}}, "structure": {"cell": {"a": 3.942, "b": 16.54, "c": 4.876}, "sites": [["La", "4d", 0, 0.1214, 0], ["Ni", "2a", 0, 0, 0.493], ["Ni", "2b", 0.5, 0, 0.1732], ["Ni", "4d", 0, 0.2079, 0.5012], ["Ni", "4e", 0.5, 0.1181, 0.4987], ["Ni", "4e", 0.5, 0.2497, 0.2496], ["P", "2b", 0.5, 0, 0.7106]], "relaxed_in": "r²SCAN", "starting_structure": "a calculated one, made by putting other elements into a structure from the Materials Project or the Crystallography Open Database and relaxing it with the learned potential PET-OMat"}, "ground_state": {"method": "r²SCAN", "program": "our DFT code", "energy_above_hull_meV_per_atom": 29, "magnetic_order": "antiferromagnetic", "kind_of_order_is_decided_in_this_method": false}, "notes_on_the_results": {"notes": ["Within 1.5 eV of the Fermi level the density of states, per eV and atom and averaged over about 0.1 eV, is highest (2.72) at −1.45 eV. Within 1.5 eV of the Fermi level it is lowest (0.41) at +0.60 eV.", "The remaining notes are on the crystal's structure and ground state.", "The magnetic order is undecided, since the lowest states are too close to rank with confidence. DFT often gives a metal weak moments that the real one lacks, so this one's may not be real."]}, "run_times": {"this_property": ["Our DFT code, r²SCAN single point with density of states (22 atoms, 189 k-points, 952-point k-mesh for the density of states, spin-polarised): 9.5 min on 16 vCPUs (AMD EPYC)."]}}